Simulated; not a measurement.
{"formula": "Na2MnGeCl6", "space_group": "R3", "property": "band gap", "method": {"name": "HSE06, without phonons or spin–orbit coupling", "program": "dft"}, "notes": ["Whether the gap is direct is judged in the zone of the magnetic cell, which is twice as large as the crystal's primitive cell and folds its bands.", "Excitations within a partly filled d shell can absorb light far below this gap.", "The remaining notes are on the crystal's structure and ground state.", "r²SCAN+U can choose the wrong magnetic order, or give one to a crystal that really has none."], "structure": {"cell": {"a": 6.776, "c": 18.209}, "sites": [["Na", "3a", 0, 0, 0], ["Na", "3a", 0, 0, 0.4941], ["Mn", "3a", 0, 0, 0.6986], ["Ge", "3a", 0, 0, 0.2011], ["Cl", "9b", 0.0008, 0.37, 0.4339], ["Cl", "9b", 0.05, 0.6999, 0.2723]], "relaxed_in": "r²SCAN+U (U = 1.7 eV on Mn)", "starting_structure": "a calculated one from the Alexandria database"}, "values": {"band_gap_eV": 4.26, "gap_type": "indirect", "least_direct_gap_eV": 4.33, "sizes_of_the_largest_moments_within_atomic_spheres_μB": {"Mn": 4.47}}, "ground_state": {"method": "r²SCAN+U", "program": "dft", "energy_above_hull_meV_per_atom": 44, "band_gap_eV": 3.63, "magnetic_order": "antiferromagnetic"}, "notes_on_the_results": {"on_the_method": {"known_error": "We have no test on such salts of divalent manganese, and in our tests on ten ionic halides without moments, to which it gave 4 to 6 eV, HSE06 was 1.1 to 2.6 eV narrower than the measured band gap."}}, "run_times": {"this_property": ["HSE06 single point with band energies (20 atoms, 12 k-points, bands at 7 k-points, spin-polarised): 3.1 min on 16 vCPUs (Intel Xeon)."]}}